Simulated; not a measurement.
{"formula": "LaMgInGe2", "space_group": "P3m1", "property": "band gap", "method": {"name": "HSE06, without phonons or spin–orbit coupling, but for the values that name the coupling", "program": "dft", "known_error": "In our tests HSE06 closed several narrow gaps, of up to 0.3 eV, and an optical one of 0.75 eV. A zero can also be false where the real crystal has a lower symmetry."}, "notes": ["The change that spin–orbit coupling makes to the gap is from HSE06 made self-consistent with it."], "values": {"band_gap_eV": 0.0, "band_gap_with_spin_orbit_eV": 0.0}, "structure": {"cell": {"a": 4.474, "c": 7.275}, "sites": [["La", "1a", 0, 0, 0], ["Mg", "1b", "1/3", "2/3", 0.356], ["In", "1c", "2/3", "1/3", 0.6221], ["Ge", "1b", "1/3", "2/3", 0.7571], ["Ge", "1c", "2/3", "1/3", 0.2433]], "relaxed_in": "r²SCAN", "starting_structure": "a guess, made by putting other elements into another crystal's structure, and relaxing or resizing it with learned potentials"}, "ground_state": {"method": "r²SCAN", "program": "dft", "energy_above_hull_meV_per_atom": 0, "band_gap_eV": 0.07, "magnetic_order": "none"}, "notes_on_the_results": {"notes": ["The bands touch, cross or nearly do, so any gap is under 0.05 eV.", "The band edges aren't followed once the gap has closed, so how far the bands overlap or have crossed is unknown.", "With the coupling, the valence and conduction bands overlap, by at least 0.11 eV."]}, "run_times": {"this_property": ["HSE06 single point with band energies (5 atoms, 144 k-points, bands at 3 k-points): 45 s on 16 vCPUs (AMD EPYC).", "r²SCAN+SOC single point with band energies (5 atoms, 288 k-points, with a search for the band edges over many further k-points): 12 s on 16 vCPUs (AMD EPYC).", "HSE06+SOC single point (5 atoms, 144 k-points): 2.8 min on 16 vCPUs (AMD EPYC).", "Together these used 59 vCPU-minutes."]}}